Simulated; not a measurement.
{"formula": "CaMg3Zn", "space_group": "P2_1/m", "property": "relaxed structure and formation energy", "method": {"name": "r²SCAN", "program": "dft", "known_error": "On alloys and other crystals with few anions or none in our tests, it missed measured formation enthalpies by 0.05 eV per atom and volumes by 1.5% on average. Its competing phases and elements may have used one too. Put on one zero, their energies agreed within 0.13 meV per atom in nine of ten, but about one magnetic run in fifty ended in another state."}, "notes": ["A learned potential took the relaxation's first steps, and DFT finished it. No distortion of lower symmetry was looked for, except any that an order of spins or orbitals brings, so the crystal may be unstable against one.", "The hull is built from a list of measured and predicted phases of these elements, in the same method. Most of those were relaxed by a learned potential and then loosely by DFT, which in a few left the potential's cell as it was.", "The states at the Fermi level are averaged over about 0.1 eV.", "A label such as Mg1 counts that element's sites, in the structure's order.", "The formation energy is relative to fcc Ca, hcp Mg and hcp Zn.", "Our list of phases has no other structure of this formula, so none was compared."], "values": {"formation_energy_eV_per_atom": -0.123, "energy_above_hull_meV_per_atom": 17, "cohesive_energy_eV_per_atom": 1.86, "band_gap_eV": 0.0, "states_at_fermi_level_per_eV_per_atom": 0.46, "unenhanced_sommerfeld_coefficient_mJ_per_K2_per_mol_of_atoms": 1.09, "density_g_per_cm3": 2.44, "volume_Å3_per_atom": 24.32, "magnetic_order": "none", "dimensions_of_bonding": 3, "is_polar": false, "nearest_neighbours_Å": {"Mg–Zn": 2.79, "Ca–Zn": 3.08}, "neighbours": {"Ca": "2 Zn at 3.08 Å (84° apart), 9 Mg at 3.49 to 3.79 Å and 2 Ca at 3.97 Å", "Mg1": "1 Zn at 2.87 Å, 7 Mg at 3.15 to 3.20 Å and 2 Ca at 3.52 Å", "Mg2": "3 Zn (2 at 2.80 and 1 at 2.82 Å), 6 Mg (3 at 3.14, 2 at 3.15 and 1 at 3.20 Å) and 2 Ca at 3.49 Å", "Mg3": "3 Zn (1 at 2.79 and 2 at 2.80 Å), 5 Mg (1 at 3.14, 2 at 3.17 and 2 at 3.21 Å) and 4 Ca (2 at 3.49, 1 at 3.73 and 1 at 3.79 Å)", "Zn": "7 Mg at 2.79 to 2.87 Å and 2 Ca at 3.08 Å"}, "lowest_mixture_of_other_formulas": [{"formula": "CaMg2Zn", "space_group": "Cmcm", "share_of_atoms": 0.8, "formation_energy_eV_per_atom": -0.175, "structure_is_from": "OQMD"}, {"formula": "Mg", "share_of_atoms": 0.2}], "energy_above_that_mixture_meV_per_atom": 17}, "structure": {"cell": {"a": 7.421, "b": 4.118, "c": 8.27, "beta": 105.83}, "sites": [["Ca", "2e", 0.1842, 0.25, 0.1746], ["Mg", "2e", 0.0932, 0.25, 0.645], ["Mg", "2e", 0.6499, 0.25, 0.4759], ["Mg", "2e", 0.6573, 0.25, 0.0985], ["Zn", "2e", 0.4951, 0.25, 0.7514]], "relaxed_in": "r²SCAN", "before_relaxation": {"source": "a calculated one from the Alexandria database", "space_group": "P2_1/m", "cell": {"a": 7.365, "b": 4.326, "c": 8.123, "beta": 106.95}, "sites": [["Ca", "2e", 0.1871, 0.25, 0.1728], ["Mg", "2e", 0.0904, 0.25, 0.6474], ["Mg", "2e", 0.6494, 0.25, 0.4761], ["Mg", "2e", 0.6581, 0.25, 0.1005], ["Zn", "2e", 0.4919, 0.25, 0.7495]]}}, "notes_on_the_results": {"notes": ["The relaxed crystal is itself among the listed phases, one from Alexandria.", "No moments survive from a start with parallel spins."]}, "run_times": {"relaxation_and_ground_state": ["The learned potential PET-MAD, first guess at the structure, which DFT may not use (10 atoms): 11 s on 4 vCPUs (AMD EPYC).", "r²SCAN single point, 2 runs (10 atoms): 10 s (140 k-points, light settings) and 15 s (36 k-points, spin-polarised) on 4 vCPUs (AMD EPYC).", "r²SCAN single point, 2 runs (10 atoms): 9 s (140 k-points, spin-polarised, light settings) and 11 s (360 k-points) on 16 vCPUs (AMD EPYC).", "r²SCAN relaxation, 2 runs (10 atoms): 12 s (168 k-points, 4 steps) and 21 s (360 k-points, 5 steps) on 16 vCPUs (AMD EPYC).", "r²SCAN single point with band energies (10 atoms, 200 k-points, bands at 261 k-points): 14 s on 16 vCPUs (AMD EPYC).", "Together these used 20 vCPU-minutes."]}}